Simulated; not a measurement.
{"step": "CH2C(CH)O* + O* → CH2C(C)O* + OH*", "face": "Pt(111)", "about": "Part of a network of reactions for the thermal atomic layer deposition of Pt on itself. The slab was cut from the crystal at rev-vdW-DF2's lattice (a = 3.954 Å), and is 6.8 Å thick, with its lowest 50% of atoms held. In rev-vdW-DF2's tests of this slab with Cl, CO and an adatom, a finer k-mesh than the energies' moved an energy of adsorption by up to 0.02 eV (1.5%), a wider cell (where the site was the same) by 0.03 eV (1.7%), and more held layers by 0.04 eV (2.7%), where the percentages are of those energies' mean size.", "method": "Plane-wave PAW DFT in our DFT code. rev-vdW-DF2 made the structures and vibrations, from starts that learned potentials proposed, and r²SCAN+rVV10, optB88-vdW and RPBE are single points on those structures. optB88-vdW is close kin to rev-vdW-DF2, so their agreement shows little, and RPBE has no dispersion, so it binds large fragments too weakly. A star marks what is adsorbed. Each fragment is alone in its cell on a clean face, where a film that grows is crowded and rough. Energies are electronic, with no zero-point energy unless they say so. The slab is Pt76, with its lowest 38 atoms held, in a cell of 1.29 nm² by 25 Å, with a dipole correction. Its k-mesh is 2×2 shifted for structures and 3×3 shifted for energies, which are extrapolated from a Gaussian smearing of 0.2 eV. Each energy had a search for lower electronic states. rev-vdW-DF2's also tested for a magnet, and the other methods have spin only where it found one. Wavenumbers are with the slab held still, so by the reduced mass the stretch of a bond to one of its atoms is too low, by up to about half where that atom is much the lighter. Reactants and products are each at their lowest found, and apart, from runs that aren't among those timed here. Atoms count as bonded within 1.22 times the sum of their covalent radii plus 0.1 Å, and hollows of different stacking aren't told apart.", "search": "The learned potential PET-MAD began 18 scans and 40 guesses with the bonds half made, and refined the lowest, which it also tried at 24 other places. Another learned potential climbed from 32 copies of the lowest tops. DFT tried 3 of the lowest paths, and a lower one may exist. Moves between sites and conformers are taken to be faster than the step. One calculator jumped between all these structures, which is the likely cause of any warning on its trajectory's energy.", "known_errors": ["Against 15 barriers of small molecules on Ru, Rh, Ir and NiAl, derived from measurements (three are those of functionals that match molecular beams, one of them RPBE), the mean absolute error was 0.41 eV (46% of the mean size) in rev-vdW-DF2, 0.50 (55%) in r²SCAN+rVV10, 0.35 (39%) in optB88-vdW and 0.16 (18%) in RPBE. On average rev-vdW-DF2 put the 7 from the gas 0.56 eV (77%) too low, the 5 splittings on the surface 0.29 eV (31%) too low and the 3 recombinations 0.28 eV (22%) too high. In rev-vdW-DF2, 29 differences between them of over 0.2 eV (0.87 on average) were 58% off, and 86% had the right sign. So rev-vdW-DF2 missed our pass mark (0.2 eV and 25%, with differences under 50% off and 85% right in sign). RPBE met it. Trends between faces are barely tested. No measured case had a halogen, a precursor or a large ligand, or was on Mo or a silicide.", "A random 162 steps were searched again on PET-MAD alone, about three times as hard and from another seed. In rev-vdW-DF2 its top was over 0.1 eV lower (about 14% of a typical barrier) in 24, and that much higher in 11. Only 10 of the lower ones were converged saddles that lead to the products, and those were at most 0.5 eV lower.", "As a test of the program alone, VASP made r²SCAN+rVV10 single points on the same structures for 1099 steps of smaller fragments without spin. Its barriers differed from our DFT code's by a mean 0.004 eV (0.6% of their mean size), and by at most 0.03."], "outcome": "The top is a saddle that was converged on DFT's forces, with a negative curvature along its mode. DFT relaxations from its two sides gave the structures before and after it. Those could stop at 0.05 eV/Å, so either may be a shelf and no true minimum.", "top_above_the_reactants_eV": {"rev-vdW-DF2": 1.42, "r²SCAN+rVV10": 1.54, "optB88-vdW": 1.46, "RPBE": 1.42, "range": "0.12 eV, 8% of their mean size (0.12 eV without RPBE)"}, "reaction_energy_eV": {"rev-vdW-DF2": -0.02, "r²SCAN+rVV10": -0.02, "optB88-vdW": 0.02, "RPBE": -0.08, "range": "0.10 eV, of values near zero (0.04 eV without RPBE)", "signs": "too near zero to tell"}, "rates": {"about": "By transition-state theory, at kT/h over the highest in free energy of the top and the two sides, with no tunnelling, diffusion or count of equivalent paths. Where two fragments meet, a constant is per site, and is to be multiplied by both coverages. The adsorbate's atoms vibrate harmonically on a rigid slab, with imaginary modes and those under 50 cm⁻¹ raised to that, which understates the entropy of what is loosely bound.", "°C": [200, 300, 400], "forward": {"rev-vdW-DF2_zero_point_change_to_the_top_eV": -0.16, "rev-vdW-DF2_prefactor_over_the_top_at_300_°C_per_s": "9.4e+12", "log10_rate_constant_per_s": {"rev-vdW-DF2": [-0.5, 1.9, 3.6], "r²SCAN+rVV10": [-1.9, 0.8, 2.6], "optB88-vdW": [-1.0, 1.5, 3.2], "RPBE": [-0.5, 1.9, 3.6], "range": [1.4, 1.1, 1.0], "range_without_RPBE": [1.4, 1.1, 1.0]}}, "backward": {"rev-vdW-DF2_zero_point_change_to_the_top_eV": -0.13, "rev-vdW-DF2_prefactor_over_the_top_at_300_°C_per_s": "5.2e+12", "log10_rate_constant_per_s": {"rev-vdW-DF2": [-1.2, 1.3, 3.0], "r²SCAN+rVV10": [-2.5, 0.2, 2.1], "optB88-vdW": [-1.3, 1.2, 2.9], "RPBE": [-1.8, 0.7, 2.5], "range": [1.3, 1.1, 0.9], "range_without_RPBE": [1.3, 1.1, 0.9]}}}, "in_rev-vdW-DF2": {"apart": {"CH2C(CH)O*": "C to 2 Pt; C to 1 Pt", "O*": "O to 3 Pt", "CH2C(C)O*": "C to 3 Pt; C to 1 Pt", "OH*": "O to 2 Pt"}, "along_the_path": {"before": {"eV_against_the_top_on_the_structures_mesh": -0.88, "parting_C1–H2_Å": 1.1, "forming_H2–O8_Å": 2.77, "bonded": "C to 2 Pt; C to 1 Pt; O to 3 Pt"}, "top": {"eV_against_the_top_on_the_structures_mesh": 0.0, "parting_C1–H2_Å": 1.36, "forming_H2–O8_Å": 1.26, "bonded": "C to 2 Pt; C to 1 Pt; O to 2 Pt"}, "after": {"eV_against_the_top_on_the_structures_mesh": -1.31, "parting_C1–H2_Å": 2.84, "forming_H2–O8_Å": 0.98, "bonded": "C to 3 Pt; C to 1 Pt; O to 2 Pt"}}, "at_the_top": {"bonds_to_the_slab_Å": {"C1–Pt(s)": [1.99, 2.03], "C4–Pt(s)": [2.07], "O8–Pt(s)": [2.04, 2.06]}, "own_bonds_Å": {"C1–H2": 1.36, "C1–C3": 1.5, "C3–C4": 1.52, "C4–H5": 1.1, "C4–H6": 1.1, "C3–O7": 1.22, "H2–O8": 1.26}, "bader_charge_e": -0.68, "bader_charges_e": {"C1": -0.32, "H2": 0.4, "C3": 1.0, "C4": -0.09, "H5": 0.06, "H6": 0.06, "O7": -1.03, "O8": -0.76}, "work_function_eV": {"clean": 5.95, "with_it": 6.18}, "d_band_centre_of_the_bonded_atoms_when_clean_eV": -2.18, "largest_move_of_a_slab_atom_Å": 0.28, "wavenumbers_cm-1": "1483i 51 116 147 288 308 333 388 449 499 520 622 646 720 837 1012 1059 1088 1102 1286 1348 1640 2945 3017", "structure_Å": "C1 0.00 0.00 1.53; H2 1.20 -0.59 1.78; C3 -0.86 0.59 2.60; C4 -1.60 1.85 2.21; H5 -1.01 2.73 2.55; H6 -2.59 1.88 2.69; O7 -0.96 0.09 3.71; O8 2.24 -1.24 1.50; Pt(s) -1.16 -0.98 0.19; Pt(s) 0.82 0.99 0.01; Pt(s) -1.74 1.96 0.15; Pt(s) 3.50 -0.39 0.12; Pt(s) 1.35 -2.29 -0.01"}}, "run_times": ["a search for a fragment's poses with the learned potential PET-MAD (83 atoms): 406 s on 16 vCPUs (AMD EPYC).", "a search for a step's saddles with the learned potential PET-MAD (84 atoms): 879 s on 16 vCPUs (Intel Xeon).", "rev-vdW-DF2 search for a saddle and its ends in our DFT code, with the learned potential PET-MAD choosing the steps, 2 runs (84 atoms): 1,057 to 1,100 s each on 16 vCPUs (AMD EPYC).", "rev-vdW-DF2 relaxation of a slab in our DFT code (76 atoms): 85 s on 16 vCPUs (Intel Xeon).", "rev-vdW-DF2 single point on a slab in our DFT code, with a search for lower electronic states, 3 runs (76 to 84 atoms): 26 to 665 s each on 16 vCPUs (AMD EPYC).", "r²SCAN+rVV10 single point on a slab in our DFT code, with a search for lower electronic states, 2 runs (76 to 84 atoms): 201 to 810 s each on 16 vCPUs (AMD EPYC, Intel Xeon).", "optB88-vdW single point on a slab in our DFT code, with a search for lower electronic states, 2 runs (76 to 84 atoms): 106 to 118 s each on 16 vCPUs (AMD EPYC).", "RPBE single point on a slab in our DFT code, with a search for lower electronic states, 2 runs (76 to 84 atoms): 88 to 167 s each on 16 vCPUs (Intel Xeon).", "searches for saddles and their ends with a learned potential, and not DFT (84 atoms): 20 s on one shared H100.", "rev-vdW-DF2 force constants of an adsorbate by finite differences in our DFT code, 2 runs (84 atoms): 872 to 951 s each on 16 vCPUs (AMD EPYC)."]}